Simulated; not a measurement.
{"formula": "NaTl2YBr6", "space_group": "P2_1/c", "property": "electric field gradients and quadrupole couplings", "method": {"name": "r²SCAN+rVV10", "program": "dft", "known_error": "In our tests on 74 crystals, 83 quadrupole couplings of various elements lay typically 10% from the measured ones, and within 25% four times in five, though small ones can be far off."}, "notes": ["The gradients are for atoms at rest. Vzz is the tensor's principal value of largest size. A coupling is the size of eQVzz/h, for the isotope's tabulated quadrupole moment Q (Stone, IAEA, INDC(NDS)-0833, 2021). A site's number counts its element's sites in the structure's order.", "Spin–orbit coupling is left out, which can move the gradients at and beside Tl. In our tests it moved some heavy elements' by next to nothing, and Bi's in Bi₂Se₃ by over half.", "We haven't compared a gradient at Tl with measurement, so the known error doesn't cover it.", "The remaining notes are on the crystal's structure and ground state.", "The gap of a halide in r²SCAN+rVV10 is typically 25 to 35% too narrow, by our tests.", "With spin–orbit coupling a gap in r²SCAN+rVV10 is usually too narrow, so it needn't be nearer the real one than the gap without."], "caution": "Some of these results are doubtful; see the notes after them.", "structure": {"cell": {"a": 7.377, "b": 8.015, "c": 13.007, "beta": 123.37}, "sites": [["Na", "2a", 0, 0, 0], ["Tl", "4e", 0.2151, 0.0871, 0.7483], ["Y", "2d", 0.5, 0, 0.5], ["Br", "4e", 0.1396, 0.183, 0.4526], ["Br", "4e", 0.2749, 0.7001, 0.4515], ["Br", "4e", 0.3589, 0.0203, 0.2532]], "relaxed_in": "r²SCAN+rVV10", "starting_structure": "a calculated one from the Open Quantum Materials Database"}, "values": {"sites": {"Na": {"Vzz_1e21_V_per_m2": 0.184, "asymmetry": 0.66, "isotope": "23Na", "quadrupole_coupling_size_MHz": 0.463, "highest_NQR_line_MHz": 0.247}, "Tl": {"Vzz_1e21_V_per_m2": -4.03, "asymmetry": 0.35}, "Y": {"Vzz_1e21_V_per_m2": 0.71, "asymmetry": 0.87}, "Br1": {"Vzz_1e21_V_per_m2": 6.37, "asymmetry": 0.15, "Vzz_axis": "at 12° to its shortest bond (to Y)", "isotope": "79Br", "quadrupole_coupling_size_MHz": 47.5, "highest_NQR_line_MHz": 23.9}, "Br2": {"Vzz_1e21_V_per_m2": 8.61, "asymmetry": 0.37, "Vzz_axis": "towards a neighbouring Y", "isotope": "79Br", "quadrupole_coupling_size_MHz": 64.2, "highest_NQR_line_MHz": 32.8}, "Br3": {"Vzz_1e21_V_per_m2": -6.7, "asymmetry": 0.89, "Vzz_axis": "at 86° to its shortest bond (to Y)", "isotope": "79Br", "quadrupole_coupling_size_MHz": 50.0, "highest_NQR_line_MHz": 28.1}}}, "ground_state": {"method": "r²SCAN+rVV10", "program": "dft", "energy_above_hull_meV_per_atom": 13, "magnetic_order": "none"}, "notes_on_the_results": {"notes": ["By Löwdin's projections, Br1's p orbital along the axis of Vzz holds 1.80 electrons, and the two across it 1.83 each on average; Br2's p orbital along the axis of Vzz holds 1.78 electrons, and the two across it 1.85 each on average; Br3's p orbital along the axis of Vzz holds 1.86 electrons, and the two across it 1.80 each on average. These counts move charge from anions to cations, so they compare only between sites with like neighbours, and to about 0.03 electron. In our tests an imbalance of under 0.2 electron followed the gradient poorly.", "Where the asymmetry is near 1, Vzz's sign and axis say little."]}, "run_times": {"this_property": ["r²SCAN+rVV10 single point with electric field gradients (20 atoms, 75 k-points): 13 s on 16 vCPUs (Intel Xeon).", "r²SCAN+rVV10 single point (20 atoms, 75 k-points): 25 s on 16 vCPUs (Intel Xeon).", "Together these used 10 vCPU-minutes."]}}